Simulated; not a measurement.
{"formula": "GaSn2Bi", "space_group": "R3m", "property": "band gap", "method": {"name": "HSE06, without phonons or spin–orbit coupling, but for the values that name the coupling", "program": "dft", "known_error": "In our tests HSE06 closed several narrow gaps, of up to 0.3 eV, and an optical one of 0.75 eV. A zero can also be false where the real crystal has a lower symmetry."}, "structure": {"cell": {"a": 4.311, "c": 20.467}, "sites": [["Ga", "3a", 0, 0, 0], ["Sn", "3a", 0, 0, 0.3987], ["Sn", "3a", 0, 0, 0.5931], ["Bi", "3a", 0, 0, 0.8314]], "relaxed_in": "r²SCAN+rVV10", "starting_structure": "a calculated one from the Alexandria database"}, "values": {"band_gap_eV": 0.0, "band_gap_with_spin_orbit_eV": 0.0}, "ground_state": {"method": "r²SCAN+rVV10", "program": "dft", "energy_above_hull_meV_per_atom": 128, "band_gap_eV": 0.0, "band_gap_with_spin_orbit_eV": 0.0, "magnetic_order": "none"}, "notes_on_the_results": {"notes": ["When HSE06 is made self-consistent with spin–orbit coupling, there is still no gap.", "The remaining notes are on the crystal's structure and ground state.", "The crystal's relaxation began in space group Cm with 4 atoms in the primitive cell, and ended within 0.03 Å of the higher symmetry of space group R3m."]}, "run_times": {"this_property": ["HSE06 single point with band energies (4 atoms, 192 k-points, bands at 10 k-points): 29 s on 16 vCPUs (AMD EPYC).", "r²SCAN+SOC single point with band energies (4 atoms, 256 k-points, with a search for the band edges over many further k-points): 19 s on 16 vCPUs (AMD EPYC).", "HSE06+SOC single point with band energies (4 atoms, 192 k-points, bands at 2 k-points): 3.4 min on 16 vCPUs (AMD EPYC).", "r²SCAN single point (4 atoms, 84 k-points): 6 s on 4 vCPUs (AMD EPYC).", "r²SCAN single point (4 atoms, 2,048 k-points): 16 s on 16 vCPUs (AMD EPYC).", "r²SCAN single point with band energies (4 atoms, 405 k-points, bands at 516 k-points): 9 s on 16 vCPUs (AMD EPYC).", "Together these used 73 vCPU-minutes."]}}